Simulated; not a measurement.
{"formula": "Ca5GaAl4Si5", "space_group": "P-6m2", "property": "Bader charges", "method": {"name": "r²SCAN, with Bader's analysis of the density", "program": "our DFT code", "known_error": "In our tests on over 100 crystals, our DFT code's and VASP's mean charges of an element differed by 0.01 e in the median, and by about 0.3 e at most, in perchlorates, where our DFT code's match a calculation with all the electrons."}, "notes": ["Sites are numbered by element in the order of the structure's list, and are given only where an element's atoms differ by 0.05 e or more.", "A Bader charge is not an oxidation state: in a salt it's usually smaller, and in an alloy it also counts how the atoms share the space.", "Our own script averages the atoms' charges, and gives any maximum of the density on a bond between two like atoms of a non-metal or metalloid to those atoms.", "Electrons between the atoms, as in an electride, count as an atom's unless the density has a maximum there."], "structure": {"cell": {"a": 4.176, "c": 21.936}, "sites": [["Ca", "1a", 0, 0, 0], ["Ca", "2g", 0, 0, 0.1995], ["Ca", "2g", 0, 0, 0.4016], ["Ga", "1d", "1/3", "2/3", 0.5], ["Al", "2h", "1/3", "2/3", 0.3051], ["Al", "2i", "2/3", "1/3", 0.0907], ["Si", "1f", "2/3", "1/3", 0.5], ["Si", "2h", "1/3", "2/3", 0.1064], ["Si", "2i", "2/3", "1/3", 0.2963]], "relaxed_in": "r²SCAN", "starting_structure": "a calculated one, made by putting other elements into a structure from the Materials Project or the Crystallography Open Database and relaxing it with the learned potential PET-OMat"}, "values": {"mean_charges_e": {"Ca": 1.36, "Ga": -0.46, "Al": 1.2, "Si": -2.23}, "charges_of_unlike_sites_e": {"Si1": -0.91, "Si2": -2.55, "Si3": -2.58}, "mean_basin_volumes_Å3": {"Ca": 14.7, "Ga": 23.3, "Al": 13.8, "Si": 35.9}}, "ground_state": {"method": "r²SCAN", "program": "our DFT code", "energy_above_hull_meV_per_atom": 10, "magnetic_order": "none"}, "run_times": {"this_property": ["Our DFT code, r²SCAN single point with Bader charges (15 atoms, 432 k-points): 42 s on 4 vCPUs (AMD EPYC)."]}}